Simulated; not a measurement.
{"series": "Capture at the levels of F_O–Si_Hf in monoclinic HfO₂", "what_changes": "the charge", "about": "These values are gathered from the members' own records, and the series may have further members that aren't given here. A pair of members is compared in the methods that have both. The methods disagree on it if two put it in opposite orders, each by more than any stated margin, and it's otherwise too close to tell if one is within that margin. Signs are counted likewise. A percentage is null where the mean size is within the margin. Agreement between methods doesn't show that they're right.", "quantities": [{"quantity": "the level above the valence band, in eV", "methods_and_checks": ["DFT, in supercells of 120 to 224 sites, with the screened hybrid HSE06, r²SCAN with 1/ε∞ of exact exchange (DD-r²SCAN), the middle-range hybrid HISS and plain r²SCAN. Each has its own band edges and its own curves, along the line between the two charges' minima. A small v is a vacancy. HSE06's levels passed their lab check, missing 55 measured ones, mostly in Si, Ge and GaN, by 0.13 eV on average (10% of the gap), while HISS's and r²SCAN's failed it. HSE06's differences within a host missed by 0.14 eV, nearly their own mean size, its only three in oxides were about 0.4 eV too shallow, and no gate oxide or silicon nitride was checked."], "members": [{"member": "(+1/0)", "note": "It lies on site 2 of O's 2 kinds (3 Hf at a mean 2.08 Å in the crystal). Its own record has further notes.", "HSE06": 4.75, "DD-r²SCAN": 5.12, "HISS": 5.36, "r²SCAN": 3.89}, {"member": "(0/-1)", "note": "It lies on site 1 of O's 2 kinds (4 Hf at a mean 2.20 Å in the crystal).", "HSE06": 4.76, "DD-r²SCAN": 5.42, "HISS": 5.55, "r²SCAN": 4.09}], "agreement": {"margin": 0.03, "all methods": {"on_each_member's_sign": {"agree": 2, "disagree": 0}, "on_each_pair's_order": {"agree": 0, "disagree": 0}}, "DD-r²SCAN against HSE06": {"on_each_member's_sign": {"agree": 2, "disagree": 0}, "on_each_pair's_order": {"agree": 0, "disagree": 0}, "mean_difference": 0.515, "mean_absolute_difference_as_percent_of_the_mean_size": 10.8, "mean_absolute_difference_in_changes_between_members_as_percent_of_their_mean_size": null}, "HISS against HSE06": {"on_each_member's_sign": {"agree": 2, "disagree": 0}, "on_each_pair's_order": {"agree": 0, "disagree": 0}, "mean_difference": 0.7, "mean_absolute_difference_as_percent_of_the_mean_size": 14.7, "mean_absolute_difference_in_changes_between_members_as_percent_of_their_mean_size": null}, "r²SCAN against HSE06": {"on_each_member's_sign": {"agree": 2, "disagree": 0}, "on_each_pair's_order": {"agree": 0, "disagree": 0}, "mean_difference": -0.765, "mean_absolute_difference_as_percent_of_the_mean_size": 16.1, "mean_absolute_difference_in_changes_between_members_as_percent_of_their_mean_size": null}}}, {"quantity": "the mean of the two charges' relaxation energies, in eV", "methods_and_checks": ["DFT, in supercells of 120 to 224 sites, with the screened hybrid HSE06, r²SCAN with 1/ε∞ of exact exchange (DD-r²SCAN), the middle-range hybrid HISS and plain r²SCAN. Each has its own band edges and its own curves, along the line between the two charges' minima. A small v is a vacancy. These missed their lab check: 20 in HSE06, mostly in GaN, were too large by 0.17 eV on average (53% of their mean), as an offset and not a factor, though changes within a host were good to 28%."], "members": [{"member": "(+1/0)", "note": "It lies on site 2 of O's 2 kinds (3 Hf at a mean 2.08 Å in the crystal). Its own record has further notes. HSE06's, DD-r²SCAN's, HISS's and r²SCAN's rest on an extended curve.", "HSE06": 2.13, "DD-r²SCAN": 2.27, "HISS": 2.4, "r²SCAN": 1.91}, {"member": "(0/-1)", "note": "It lies on site 1 of O's 2 kinds (4 Hf at a mean 2.20 Å in the crystal).", "HSE06": 1.21, "DD-r²SCAN": 1.26, "HISS": 1.34, "r²SCAN": 1.06}], "agreement": {"margin": 0.03, "all methods": {"on_each_member's_sign": {"agree": 2, "disagree": 0}, "on_each_pair's_order": {"disagree": 0}}, "DD-r²SCAN against HSE06": {"on_each_member's_sign": {"agree": 2, "disagree": 0}, "on_each_pair's_order": {"disagree": 0}, "mean_difference": 0.095, "mean_absolute_difference_as_percent_of_the_mean_size": 5.7, "mean_absolute_difference_in_changes_between_members_as_percent_of_their_mean_size": 9.8}, "HISS against HSE06": {"on_each_member's_sign": {"agree": 2, "disagree": 0}, "on_each_pair's_order": {"disagree": 0}, "mean_difference": 0.2, "mean_absolute_difference_as_percent_of_the_mean_size": 12.0, "mean_absolute_difference_in_changes_between_members_as_percent_of_their_mean_size": 15.2}, "r²SCAN against HSE06": {"on_each_member's_sign": {"agree": 2, "disagree": 0}, "on_each_pair's_order": {"disagree": 0}, "mean_difference": -0.185, "mean_absolute_difference_as_percent_of_the_mean_size": 11.1, "mean_absolute_difference_in_changes_between_members_as_percent_of_their_mean_size": 7.6}}}, {"quantity": "the classical barrier to capturing an electron, in eV, where the level is in the gap and the curves give one under 2.5", "methods_and_checks": ["DFT, in supercells of 120 to 224 sites, with the screened hybrid HSE06, r²SCAN with 1/ε∞ of exact exchange (DD-r²SCAN), the middle-range hybrid HISS and plain r²SCAN. Each has its own band edges and its own curves, along the line between the two charges' minima. A small v is a vacancy. These missed their lab check: half of 16 in HSE06 were 0.12 to 2.3 eV where the measured activation energy is under 0.09, so a high one doesn't show that the real capture is slow."], "members": [{"member": "(+1/0)", "note": "It lies on site 2 of O's 2 kinds (3 Hf at a mean 2.08 Å in the crystal). Its own record has further notes. HSE06's, DD-r²SCAN's, HISS's and r²SCAN's rest on an extended curve."}, {"member": "(0/-1)", "note": "It lies on site 1 of O's 2 kinds (4 Hf at a mean 2.20 Å in the crystal).", "HSE06": 0.01, "DD-r²SCAN": 0.0, "HISS": 0.01, "r²SCAN": 0.07}]}, {"quantity": "the classical barrier to capturing a hole, in eV, where the level is in the gap and the curves give one under 2.5", "methods_and_checks": ["DFT, in supercells of 120 to 224 sites, with the screened hybrid HSE06, r²SCAN with 1/ε∞ of exact exchange (DD-r²SCAN), the middle-range hybrid HISS and plain r²SCAN. Each has its own band edges and its own curves, along the line between the two charges' minima. A small v is a vacancy. These missed their lab check: half of 16 in HSE06 were 0.12 to 2.3 eV where the measured activation energy is under 0.09, so a high one doesn't show that the real capture is slow."], "members": [{"member": "(+1/0)", "note": "It lies on site 2 of O's 2 kinds (3 Hf at a mean 2.08 Å in the crystal). Its own record has further notes. HSE06's is over 2.5."}, {"member": "(0/-1)", "note": "It lies on site 1 of O's 2 kinds (4 Hf at a mean 2.20 Å in the crystal)."}]}]}